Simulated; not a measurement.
{"formula": "Rh2FeGe", "space_group": "P4/mmm", "property": "magnetic ground state among collinear orders", "method": {"name": "r²SCAN", "program": "dft", "known_error": "On metals of V to Ni other than oxides and halides in our tests, it told rightly whether a magnet has a net moment or is an antiferromagnet in 82 of 96, made strong magnets' net moments 14% too large on average, and gave moments to 13 of 22 that have no magnetic order. Its competing phases and elements may have used any of our builds. Put on one zero, their energies agreed within 0.13 meV per atom in nine of ten, but about one magnetic run in fifty ended in another state."}, "notes": ["The moments are spins alone, and a site's is that within a sphere whose radius is about 0.4 of its atom's shortest bond.", "r²SCAN puts the magnetic metals Cr, Fe and Co too low in energy beside many of their compounds, so one that has been made can seem unstable, most of all where that element is among its competing phases.", "Plain r²SCAN's moments in the antiferromagnetic metals that we tested were about right where the measured ones are large, but 1 to 2 μB too high where those are about 2 μB or less. Plain r²SCAN also gives moments, small or large, to many metals that have no magnetic order."], "caution": "Some of these results are doubtful; see the notes after them.", "structure": {"cell": {"a": 4.003, "c": 3.382}, "sites": [["Rh", "2e", 0, 0.5, 0.5], ["Fe", "1a", 0, 0, 0], ["Ge", "1c", 0.5, 0.5, 0]], "relaxed_in": "r²SCAN", "starting_structure": "a calculated one from the Alexandria database"}, "values": {"magnetic_order": "antiferromagnetic", "kind_of_order_is_decided_in_this_method": true, "net_moment_μB_per_formula_unit": 0.0, "site_moments_μB": {"Fe": [3.38, -3.38]}, "list_of_orders": [{"order": "the ground state's order (spins opposed in none of the Fe–Fe pairs at 3.30 Å and all at 4.06 Å)", "energy_meV_per_magnetic_atom": -67}, {"order": "spins opposed in all of the Fe–Fe pairs at 3.30 Å and none at 4.06 Å", "energy_meV_per_magnetic_atom": -62}, {"order": "spins opposed in none of the Fe–Fe pairs at 3.30 Å and half at 4.06 Å", "energy_meV_per_magnetic_atom": -30}, {"order": "spins opposed in half of the Fe–Fe pairs at 3.30 Å and none at 4.06 Å", "energy_meV_per_magnetic_atom": -30}, {"order": "parallel spins", "energy_meV_per_magnetic_atom": 0}]}, "measured": ["Measured on Rh2FeGe (L21 type, tetragonally distorted, I4/mmm): saturation moment per atom 0.547 μB (77 K, in 3 kOe field, may be unsaturated).", "Measured on Rh2FeGe (phase not stated): saturation moment per atom 0.547 μB (77 K, in 3 kOe)."], "ground_state": {"method": "r²SCAN", "program": "dft", "energy_above_hull_meV_per_atom": 75}, "notes_on_the_results": {"notes": ["By their coarse meshes of k-points, the list's energies can be several meV off.", "Another structure of this formula, one built by analogy with a form of Rh₂FeSn, in space group I4/mmm, lies 66 meV per atom below the crystal.", "Spins are parallel out to 3.38 Å, and opposed in all of the Fe–Fe pairs at 4.00 Å and in all at 5.24 Å. The spins form alternating (110) layers, 2.8 Å apart.", "This is the lowest state found from 11 collinear starts. The list's distances and energies, per Fe, are from rougher runs with fewer k-points, on the structure relaxed from parallel spins. With the two compared states relaxed and with the full k-points, this state lies 78 meV per Fe below parallel spins. The list leaves out further states, from +14.2 up."]}}